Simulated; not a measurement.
{"formula": "CaAg2SiSe4", "space_group": "I222", "property": "point defect", "of": {"defect": "Ca vacancy"}, "method": {"name": "r²SCAN+rVV10 supercell at one k-point, searched from several starting structures in PBEsol, corrected for its size, and set against HSE06's band edges", "program": "VASP 6.6.1, with our DFT code for the band edges and the permittivity, and pydefect 0.10.1 for the correction"}, "notes": ["Charges from +2 to −2 were calculated, in a supercell of 48 atoms whose images lie 10.4 Å apart. There, at one mean-value k-point, away from Γ, VASP relaxed 23 defect structures with PBEsol, and then, with r²SCAN+rVV10, the best at each charge that the defect held. A relaxation stops, often at its first step in the second functional, once it is predicted to gain under 4 meV more in the first or 8 meV in the second, and that gain is counted. One that runs out of steps may have up to 50 meV left. The size correction (after Kumagai and Oba) uses a static permittivity of 11.0 to 18.7 by axis.", "The remaining notes are on the crystal's structure and ground state.", "r²SCAN+rVV10 puts Cu's and Ag's filled d levels too high, so such a compound's gap is typically 0.6 to 1.1 eV too narrow, and can close."], "caution": "Some of these results are doubtful; see the notes after them.", "structure": {"cell": {"a": 7.099, "b": 7.331, "c": 7.322}, "sites": [["Ag", "4g", 0, 0.2983, 0], ["Ca", "2b", 0.5, 0, 0], ["Si", "2c", 0, 0, 0.5], ["Se", "8k", 0.1851, 0.1773, 0.318]], "relaxed_in": "r²SCAN+rVV10", "starting_structure": "a calculated one, made by putting other elements into a structure from the Materials Project or the Crystallography Open Database and relaxing it with the learned potential PET-OMat"}, "values": {"host_band_gap_eV": 0.8, "stable_charges": [0, -1, -2], "transition_levels": [{"charges": "0/-1", "above_valence_band_eV": 0.02, "below_conduction_band_eV": 0.78, "kind": "shallow acceptor"}, {"charges": "-1/-2", "above_valence_band_eV": 0.08, "below_conduction_band_eV": 0.73, "kind": "shallow acceptor"}], "formation_energy_with_fermi_level_at_valence_band_top_eV": {"0": -0.96, "-1": -0.94, "-2": -0.86}, "formation_energy_with_fermi_level_in_mid_gap_eV": -1.67, "growth_for_these_energies": {"favours_the_defect": "most", "chemical_potentials_from_elements_at_0_K_eV": {"Ca": -4.67}, "in_equilibrium_with": ["the phases into which the crystal would decompose, in its place", "elemental Se", "solid CaSe from the Materials Project"]}, "opposite_growth": {"chemical_potentials_from_elements_at_0_K_eV": {"Ca": -4.19}, "in_equilibrium_with": ["the phases into which the crystal would decompose, in its place", "elemental Ag", "solid CaSe from the Materials Project", "solid SiSe₂ (structure by analogy)", "solid Ag₈SiSe₆ from Alexandria"], "adds_to_formation_energy_eV": 0.48}}, "ground_state": {"method": "r²SCAN+rVV10", "program": "our DFT code", "energy_above_hull_meV_per_atom": 42, "magnetic_order": "none"}, "notes_on_the_results": {"notes": ["Its formation energy is below zero at every Fermi level, so either the crystal takes up this defect in bulk, or a competing phase that would limit it isn't listed.", "Aligned by the mean electrostatic potential, HSE06's valence-band top lies 0.30 eV below r²SCAN+rVV10's, and its conduction-band bottom 0.18 eV above r²SCAN+rVV10's, whose gap is 0.32 eV with the supercell's settings. Unless it is said below, a deep level stays put while those edges move, so its depth changes by that edge's shift.", "The level (0/−1) is shallow: no deeper state of its hole was found by a search that began in PBEsol, and a hydrogen-like model with a calculated band mass of 0.32 free-electron masses binds it by roughly 0.02 eV. The level (−1/−2) is shallow: no deeper state of its hole was found by a search that began in PBEsol, and a hydrogen-like model with a calculated band mass of 0.32 free-electron masses binds it by roughly 0.079 eV.", "At a charge of −2, its 8 nearest Se (at first 3.02 to 3.48 Å away) move by 0.1 to 0.3 Å outwards, and its 2 nearest Si (at first 3.67 Å away) move about 0.05 Å outwards.", "These energies put the crystal 42 meV per atom above its competing phases of other formulas, so it is taken as level with them, which narrows the chemical potentials' range or fixes them.", "At a charge of +2 and 0 at least one starting structure didn't settle, or rearranged the whole cell, and is left out. At a charge of 0 or above, the vacancy's holes can bond the anions around it in many ways. So further starting structures brought those anions together, or moved one towards the empty site. The most promising new structures, if any, were also relaxed in r²SCAN+rVV10, and count where it finds them clearly lower. A still lower one isn't ruled out."], "on_the_method": {"known_error": "This sort of defect wasn't checked systematically, but donors' levels deeper than 0.1 eV were 0.4 eV from measured ones on average, and anion vacancies' 0.6 eV; formation energies were 0.5 eV off for Schottky and Frenkel pairs, nearly all in halides, and a like calculation of neutral oxygen vacancies was 0.8 eV off."}}, "run_times": {"this_property": ["Our DFT code, r²SCAN single point, 2 runs (8 atoms): 9 s (4×4×4 k-mesh) and 13 s (192 k-points) on 4 vCPUs (AMD EPYC).", "Our DFT code, r²SCAN single point with band energies, 2 runs (8 atoms, 108 k-points): 13 s (bands at 8 k-points) and 32 s (bands at 102 k-points) on 4 vCPUs (AMD EPYC).", "Our DFT code, HSE06 single point, 2 runs (8 atoms, 96 k-points): 8.1 to 8.9 min each on 16 vCPUs.", "Our DFT code, r²SCAN single point with band energies (8 atoms, 108 k-points, bands at 4 k-points): 13 s on 4 vCPUs (AMD EPYC).", "Our DFT code, r²SCAN DFPT Γ-point phonons, permittivity and Born charges with their ground state (8 atoms, 108 k-points, 500-point k-mesh for the density and further k-points of its own for the field's response): 3.3 min on 4 vCPUs (AMD EPYC 9R45).", "pydefect, finite-size charge corrections, 10 runs: 2 s each on 4 vCPUs, summing to 20 s.", "Its runs, timed or not, include those on the perfect crystal, and any on an element, but not those behind its hull of competing phases."]}}